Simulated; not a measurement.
{"material": "amorphous SiO₂/largely crystalline HfO₂ with an oxide layer of 75% Nb and 25% Ac", "family": "dipole layers between amorphous silica and largely crystalline hafnia", "design": {"dopant": "Ac", "codopant": "Nb", "share": 75}, "added_cations_1e14_per_cm2": {"Ac": 1.81, "Nb": 5.44}, "method": "Learned potentials made this structure. NEP89 quenched the two films, and PET-MAD relaxed them, and then, with every mass set to 25 u, melted the middle of the stack at 5000 K, held it at 3200 K for 4.5 ps, cooled it to 1400 K in 9 ps and then to 100 K, and relaxed it. r²SCAN at 500 eV (PAW, Γ point, dipole correction) then relaxed it for up to 12 steps, towards 0.12 eV/Å. Atoms tagged 0 stayed where the potentials put them, and those tagged 2 moved as one body. The undoped stacks' and crystalline oxides' values were calculated beforehand in the DFT code, with the same PAW files. A threshold shift is the vacuum step of a blank, which is the same stack with a layer of HfO₂, less this stack's.", "check_against_measurements": "This method missed its check: for six elements, differences between mean shifts were 0.32 V off, where 0.25 was allowed and predicting no change gives 0.44. That supports a large change's direction, and not its size. The other quantities are unchecked. No measured shift was compared for Ac. No measured shift was compared for Nb.", "limits": "There is no silicon channel, gate metal or fixed charge, and the layer was put at the interface by hand. The potentials have no explicit long-range electrostatics. PET-MAD's energies favour large dipoles more than r²SCAN's do, so it probably exaggerates differences between layers. The slab's free faces can set its gap. The melt's height is fixed by an assumed volume for each oxide, which the added thickness mostly repeats.", "note": "This is one small glass. Its step scatters from glass to glass by 0.6 to 1.2 V, depending on the layer, so only the mean of many is a prediction. A state's shares are as the DFT code divides it among the atoms, and another division would give other shares.", "zero_of_the_shifts": "The blank only adds HfO₂ to HfO₂, which should shift nothing, yet its vacuum step lies 0.26 ± 0.05 V from that of the stack with no layer, for an unknown cause. So the zero of these shifts is unsure by about that much, and those from the blank were mostly more negative than the measured ones. This layer's mean shift is negative from the blank and positive from the stack with no layer, so the calculation doesn't show which way it moves a threshold.", "threshold_shift_of_all_cells_V": {"mean": -0.181, "standard_error": 0.074, "cells": 128, "mean_from_the_stack_with_no_layer": 0.084}, "r2SCAN": {"vacuum_step_hafnia_less_silica_eV": -3.215, "slab_gap_eV": 2.081, "highest_filled_state_shares": {"O": 0.96, "Si": 0.04, "Hf": 0.0, "Nb": 0.0, "Ac": 0.0}, "lowest_empty_state_shares": {"O": 0.32, "Si": 0.0, "Hf": 0.02, "Nb": 0.65, "Ac": 0.0}, "threshold_shift_V": 1.54, "largest_force_left_eV_per_angstrom": 0.097, "dopants": {"Ac": {"effective_coordination_number": 6.5, "oxygen_bond_angstrom": 2.576, "share_of_its_oxygens_on_Si": 0.38, "share_of_its_oxygens_on_Hf": 0.38}, "Nb": {"effective_coordination_number": 4.64, "oxygen_bond_angstrom": 1.922, "share_of_its_oxygens_on_Si": 0.31, "share_of_its_oxygens_on_Hf": 0.42}}, "Si_O_Si_bridges": 44, "oxygens_on_one_Si": 9, "O_O_bonds": 0}, "structure_from_the_learned_potentials": {"cell_angstrom": [10.5, 10.5, 30.0], "elements": "O O O Si O O O Si Si Si O O O O Si O O O O O O O O O O Si Si O O O Si Si O Si O O Si O O O Si Si Si O Si O O Si O O O O O O O O Si O Si O O Si Si O Si O Si Si O Si O O O Hf O O Hf O O Hf O O O Hf O O Hf Hf Hf O O Hf Hf O O O Hf Hf O O O O O O O Hf O Hf Hf Hf O O O O O O O Hf O O Hf O O Hf O Hf O O O Hf Hf O Hf O O O O O O O O Hf Hf O Nb O Nb O O O Ac O Nb Ac O O O O O O Nb O Nb O O O O O O Nb", "tags": "10011101101011011000001010011010111000100000101001110010001011000011011122122111111212222111221121222212211112121222111122112111111121211222212111111111111111111111111111", "positions_angstrom": [[8.183, 2.072, 15.424], [8.244, 7.063, 5.225], [1.873, 1.411, 7.044], [1.942, 4.572, 13.471], [0.608, 5.131, 14.23], [2.319, 6.375, 10.269], [1.326, 9.439, 7.314], [6.285, 5.71, 10.512], [9.805, 2.733, 9.671], [7.905, 9.722, 8.521], [5.566, 2.064, 14.886], [9.821, 8.393, 6.504], [6.085, 7.258, 11.133], [1.636, 3.204, 12.69], [4.308, 3.884, 6.434], [2.575, 0.831, 11.655], [5.806, 2.696, 10.287], [9.495, 9.501, 8.85], [7.973, 9.884, 5.31], [5.726, 4.216, 5.71], [7.394, 2.097, 5.578], [3.8, 10.243, 7.539], [7.194, 4.233, 14.588], [7.485, 3.846, 7.627], [7.318, 5.9, 9.277], [7.238, 3.66, 6.014], [0.405, 1.994, 6.794], [0.613, 2.338, 10.54], [7.092, 4.644, 11.53], [1.698, 5.361, 7.78], [6.102, 8.916, 11.02], [2.68, 9.256, 8.161], [3.141, 3.361, 10.676], [3.03, 9.841, 11.123], [8.429, 2.33, 10.496], [7.784, 0.582, 7.64], [1.443, 4.853, 6.25], [3.001, 4.612, 5.739], [7.103, 2.321, 12.754], [8.394, 4.509, 5.236], [8.338, 4.94, 8.485], [3.43, 1.327, 7.434], [1.965, 6.646, 8.72], [0.536, 7.417, 8.777], [7.638, 9.023, 13.649], [4.382, 4.26, 8.038], [9.494, 4.318, 9.441], [0.031, 8.687, 7.906], [7.431, 8.528, 7.482], [2.338, 9.678, 9.682], [4.634, 9.595, 11.01], [6.814, 9.464, 12.373], [0.649, 3.451, 6.157], [0.347, 5.81, 5.447], [6.968, 9.544, 9.813], [4.195, 2.248, 6.347], [9.213, 5.822, 5.762], [9.158, 5.789, 7.389], [7.091, 2.984, 11.231], [9.852, 1.128, 5.914], [2.733, 5.872, 12.778], [2.044, 2.381, 11.311], [8.248, 0.815, 6.086], [3.086, 7.684, 8.101], [8.273, 8.459, 6.067], [10.147, 2.132, 8.189], [2.025, 6.964, 11.732], [4.413, 3.426, 9.564], [3.798, 1.894, 8.906], [7.02, 2.637, 14.352], [9.096, 8.419, 13.303], [4.881, 5.031, 10.248], [9.319, 1.15, 22.499], [5.396, 9.986, 23.2], [4.869, 6.185, 20.617], [4.122, 2.844, 24.397], [5.595, 6.307, 22.887], [2.45, 4.796, 19.122], [9.648, 8.077, 22.041], [3.967, 4.29, 20.353], [7.694, 5.741, 19.724], [10.037, 5.939, 20.774], [10.494, 0.601, 15.498], [3.015, 7.869, 24.144], [0.025, 10.264, 20.524], [1.227, 4.52, 22.704], [5.489, 2.774, 22.857], [7.949, 1.107, 24.035], [0.558, 6.516, 22.687], [6.773, 7.859, 14.468], [2.041, 0.961, 18.645], [8.998, 0.869, 19.749], [2.775, 4.522, 24.006], [3.576, 9.824, 24.592], [9.128, 3.924, 22.199], [7.31, 7.159, 21.833], [0.157, 2.718, 22.964], [3.722, 0.925, 20.306], [6.195, 8.255, 23.689], [7.044, 6.094, 24.384], [3.982, 4.427, 22.361], [6.51, 4.492, 22.48], [4.984, 8.001, 18.868], [8.909, 9.628, 23.997], [1.321, 8.464, 23.234], [0.993, 6.287, 19.253], [7.755, 2.402, 20.338], [6.253, 9.651, 19.02], [8.972, 4.151, 20.092], [8.17, 7.728, 23.558], [7.951, 3.646, 18.153], [9.318, 2.777, 24.516], [5.074, 0.882, 18.776], [1.644, 2.852, 24.569], [1.746, 6.278, 24.448], [1.299, 0.861, 23.028], [5.341, 4.321, 18.824], [8.614, 7.551, 20.266], [5.157, 2.601, 20.689], [5.1, 9.709, 20.832], [10.407, 9.957, 22.435], [4.049, 7.897, 22.485], [7.605, 0.836, 18.117], [6.417, 2.55, 18.891], [6.333, 0.164, 24.775], [6.06, 6.241, 18.702], [7.919, 9.679, 20.268], [2.634, 2.645, 20.482], [6.567, 6.373, 16.71], [3.674, 7.989, 20.444], [1.385, 3.044, 18.839], [1.786, 9.598, 16.907], [8.081, 4.42, 23.882], [2.557, 9.719, 20.444], [6.612, 1.045, 22.47], [1.996, 6.819, 21.015], [10.077, 0.359, 18.056], [6.843, 2.859, 24.365], [9.474, 6.153, 23.894], [3.999, 1.047, 22.521], [4.2, 6.135, 24.406], [1.127, 9.578, 18.942], [2.875, 1.243, 24.168], [5.006, 4.266, 16.268], [10.31, 7.084, 13.968], [2.524, 8.506, 11.978], [2.157, 7.654, 16.505], [10.406, 4.596, 18.664], [0.568, 2.659, 16.951], [9.028, 8.968, 16.639], [5.361, 5.811, 14.455], [7.796, 10.141, 14.806], [8.879, 0.391, 16.321], [9.276, 4.341, 16.252], [2.739, 1.261, 15.139], [9.051, 6.543, 15.236], [6.18, 9.364, 16.902], [10.295, 7.976, 19.114], [3.164, 4.157, 14.496], [10.359, 2.503, 20.133], [1.632, 1.071, 16.547], [1.097, 6.266, 17.05], [4.01, 2.904, 15.669], [2.368, 7.83, 18.623], [3.734, 7.08, 15.887], [7.475, 7.901, 18.529], [3.06, 2.631, 17.266], [1.165, 7.971, 14.841], [0.459, 6.848, 12.157], [7.368, 8.12, 16.385]]}, "structure_after_r2SCAN": {"cell_angstrom": [10.5, 10.5, 30.0], "elements": "O O O Si O O O Si Si Si O O O O Si O O O O O O O O O O Si Si O O O Si Si O Si O O Si O O O Si Si Si O Si O O Si O O O O O O O O Si O Si O O Si Si O Si O Si Si O Si O O O Hf O O Hf O O Hf O O O Hf O O Hf Hf Hf O O Hf Hf O O O Hf Hf O O O O O O O Hf O Hf Hf Hf O O O O O O O Hf O O Hf O O Hf O Hf O O O Hf Hf O Hf O O O O O O O O Hf Hf O Nb O Nb O O O Ac O Nb Ac O O O O O O Nb O Nb O O O O O O Nb", "tags": "10011101101011011000001010011010111000100000101001110010001011000011011122122111111212222111221121222212211112121222111122112111111121211222212111111111111111111111111111", "positions_angstrom": [[8.265, 1.941, 15.303], [8.244, 7.063, 5.225], [1.873, 1.411, 7.044], [1.982, 4.555, 13.429], [0.654, 5.126, 14.194], [2.356, 6.352, 10.248], [1.326, 9.439, 7.314], [6.286, 5.703, 10.504], [9.814, 2.735, 9.658], [7.905, 9.722, 8.521], [5.636, 1.975, 14.845], [9.821, 8.393, 6.504], [6.093, 7.248, 11.157], [1.629, 3.19, 12.668], [4.308, 3.884, 6.434], [2.577, 0.816, 11.658], [5.812, 2.696, 10.257], [9.495, 9.501, 8.85], [7.973, 9.884, 5.31], [5.726, 4.216, 5.71], [7.394, 2.097, 5.578], [3.8, 10.243, 7.539], [7.277, 4.138, 14.544], [7.485, 3.846, 7.627], [7.328, 5.902, 9.289], [7.238, 3.66, 6.014], [0.405, 1.994, 6.794], [0.62, 2.323, 10.524], [7.074, 4.624, 11.535], [1.698, 5.361, 7.78], [6.091, 8.909, 11.0], [2.68, 9.256, 8.161], [3.154, 3.353, 10.681], [3.016, 9.828, 11.118], [8.437, 2.321, 10.472], [7.784, 0.582, 7.64], [1.443, 4.853, 6.25], [3.001, 4.612, 5.739], [7.117, 2.257, 12.694], [8.394, 4.509, 5.236], [8.338, 4.94, 8.485], [3.43, 1.327, 7.434], [1.965, 6.646, 8.72], [0.536, 7.417, 8.777], [7.675, 8.966, 13.537], [4.382, 4.26, 8.038], [9.49, 4.321, 9.451], [0.031, 8.687, 7.906], [7.431, 8.528, 7.482], [2.328, 9.68, 9.68], [4.616, 9.56, 11.006], [6.813, 9.505, 12.332], [0.649, 3.451, 6.157], [0.347, 5.81, 5.447], [6.952, 9.535, 9.797], [4.195, 2.248, 6.347], [9.213, 5.822, 5.762], [9.158, 5.789, 7.389], [7.097, 2.963, 11.195], [9.852, 1.128, 5.914], [2.76, 5.858, 12.74], [2.05, 2.362, 11.291], [8.248, 0.815, 6.086], [3.086, 7.684, 8.101], [8.273, 8.459, 6.067], [10.147, 2.132, 8.189], [2.039, 6.942, 11.697], [4.411, 3.421, 9.55], [3.798, 1.894, 8.906], [7.076, 2.554, 14.291], [9.126, 8.384, 13.144], [4.883, 5.03, 10.242], [9.413, 1.094, 22.364], [5.489, 9.93, 23.065], [4.962, 6.132, 20.489], [4.215, 2.788, 24.263], [5.688, 6.251, 22.752], [2.547, 4.746, 18.996], [9.739, 8.024, 21.915], [4.066, 4.244, 20.215], [7.799, 5.692, 19.577], [10.129, 5.873, 20.651], [10.592, 0.488, 15.396], [3.109, 7.813, 24.009], [0.126, 10.221, 20.408], [1.321, 4.464, 22.57], [5.582, 2.718, 22.722], [8.043, 1.051, 23.901], [0.651, 6.46, 22.552], [6.804, 7.795, 14.325], [2.145, 0.894, 18.543], [9.083, 0.822, 19.655], [2.869, 4.467, 23.872], [3.67, 9.768, 24.458], [9.219, 3.864, 22.076], [7.404, 7.093, 21.707], [0.25, 2.662, 22.829], [3.798, 0.869, 20.166], [6.288, 8.199, 23.554], [7.137, 6.038, 24.25], [4.075, 4.371, 22.227], [6.603, 4.436, 22.346], [5.062, 7.948, 18.737], [9.003, 9.572, 23.863], [1.414, 8.408, 23.1], [1.085, 6.225, 19.126], [7.832, 2.361, 20.232], [6.34, 9.594, 18.895], [9.06, 4.097, 19.945], [8.264, 7.672, 23.424], [8.06, 3.573, 18.052], [9.411, 2.721, 24.382], [5.153, 0.828, 18.656], [1.738, 2.797, 24.435], [1.839, 6.222, 24.314], [1.393, 0.805, 22.894], [5.444, 4.269, 18.708], [8.701, 7.495, 20.131], [5.244, 2.546, 20.566], [5.187, 9.65, 20.706], [10.5, 9.901, 22.301], [4.142, 7.841, 22.351], [7.686, 0.775, 18.029], [6.513, 2.499, 18.765], [6.426, 0.108, 24.64], [6.152, 6.198, 18.555], [8.015, 9.627, 20.16], [2.73, 2.6, 20.35], [6.613, 6.364, 16.586], [3.761, 7.929, 20.306], [1.479, 2.992, 18.709], [1.874, 9.535, 16.808], [8.175, 4.364, 23.748], [2.647, 9.658, 20.333], [6.706, 0.989, 22.336], [2.09, 6.749, 20.903], [10.172, 0.311, 17.972], [6.936, 2.803, 24.231], [9.567, 6.097, 23.76], [4.092, 0.991, 22.387], [4.294, 6.079, 24.272], [1.217, 9.515, 18.831], [2.968, 1.187, 24.033], [5.094, 4.212, 16.173], [10.333, 7.075, 13.874], [2.507, 8.487, 11.966], [2.223, 7.596, 16.376], [10.508, 4.529, 18.534], [0.634, 2.56, 16.843], [9.073, 8.928, 16.643], [5.424, 5.755, 14.263], [7.864, 9.973, 14.795], [8.989, 0.326, 16.249], [9.389, 4.304, 16.083], [2.84, 1.203, 15.047], [9.074, 6.563, 15.154], [6.206, 9.303, 16.792], [10.392, 7.924, 19.024], [3.223, 4.116, 14.421], [10.455, 2.45, 20.023], [1.732, 0.998, 16.437], [1.161, 6.218, 16.946], [4.093, 2.868, 15.59], [2.46, 7.768, 18.513], [3.786, 7.023, 15.744], [7.541, 7.854, 18.433], [3.124, 2.58, 17.18], [1.195, 7.953, 14.747], [0.469, 6.783, 12.08], [7.414, 8.098, 16.226]]}, "run_times": ["melt and quench of 2 cells with the learned potential PET-MAD, 64 runs (170 atoms): 3,037 to 6,193 s each on 4 vCPUs (AMD EPYC, Intel Xeon).", "r²SCAN relaxation, 128 runs (170 atoms): 350 to 2,711 s each on 16 vCPUs (AMD EPYC, Intel Xeon).", "HSE06 single point, 4 runs (170 atoms): 1,071 to 3,193 s each on 16 vCPUs (AMD EPYC, Intel Xeon)."]}